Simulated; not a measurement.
{"formula": "Ni6Zn2Al", "space_group": "P-62m", "property": "plasma frequency and Fermi velocity", "method": {"name": "r²SCAN", "program": "The DFT code and BoltzTraP2 26.3.1", "known_error": "In our tests on 28 metals, its plasma frequencies missed the measured ones by 13% in the median and were mostly too high, most of all in the magnets Fe and FeSn, at 1.7 and 2.6 times the measured."}, "notes": ["BoltzTraP2 interpolated the bands from 196 irreducible k-points. The sums over the Fermi surface are at 300 K, without spin–orbit coupling. The plasma frequency is Drude's, unscreened. All electrons are taken to have one mean free path λ, which isn't calculated. Correlations that make electrons heavier are left out."], "structure": {"cell": {"a": 6.807, "c": 2.527}, "sites": [["Ni", "3f", 0.2993, 0, 0], ["Ni", "3g", 0.6393, 0, 0.5], ["Zn", "2c", "1/3", "2/3", 0], ["Al", "1b", 0, 0, 0.5]], "relaxed_in": "r²SCAN", "starting_structure": "a calculated one from the Alexandria database"}, "values": {"plasma_frequency_eV": 5.01, "rms_fermi_velocity_1e5_m_per_s": 4.36, "resistivity_times_mean_free_path_1e-16_ohm_m2": 8.77, "lowest_plasma_frequency_eV": 4.34, "highest_plasma_frequency_eV": 6.14, "resistivity_times_mean_free_path_along_best_axis_1e-16_ohm_m2": 5.24, "resistivity_times_mean_free_path_along_worst_axis_1e-16_ohm_m2": 13.2}, "ground_state": {"method": "r²SCAN", "program": "dft", "energy_above_hull_meV_per_atom": 119, "magnetic_order": "none"}, "notes_on_the_results": {"notes": ["The plasma frequency is 4.34 eV in the ab plane and 6.14 along c, with a root mean square of 5.01. On their own k-mesh, these sums have 0.57 states per eV and atom at the Fermi level.", "The resistivity times λ is 13.2 × 10⁻¹⁶ Ω m² in the ab plane and 5.24 along c, with a harmonic mean of 8.77."]}, "run_times": {"this_property": ["r²SCAN single point with band energies, 2 runs (9 atoms, 576 k-points): 31 s (bands at 80 k-points) and 45 s (bands at 196 k-points) on 4 vCPUs (Intel Xeon).", "r²SCAN single point with band energies (9 atoms, 576 k-points, bands at 320 k-points): 14 s on 16 vCPUs (AMD EPYC).", "BoltzTraP2, band interpolation and Boltzmann transport, 2 runs (9 atoms, 11 bands): 10 s (80 irreducible k-points) and 11 s (196 irreducible k-points) on 4 vCPUs (AMD EPYC).", "Together these used 10 vCPU-minutes."]}}